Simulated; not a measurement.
{"material": "amorphous SiO₂/largely crystalline HfO₂ with an oxide layer of 75% Ge and 25% Gd", "family": "dipole layers between amorphous silica and largely crystalline hafnia", "design": {"dopant": "Gd", "codopant": "Ge", "share": 75}, "added_cations_1e14_per_cm2": {"Gd": 1.81, "Ge": 5.44}, "method": "Learned potentials made this structure. NEP89 quenched the two films, and PET-MAD relaxed them, and then, with every mass set to 25 u, melted the middle of the stack at 5000 K, held it at 3200 K for 4.5 ps, cooled it to 1400 K in 9 ps and then to 100 K, and relaxed it. r²SCAN in VASP at 420 eV (PAW, Γ point, dipole correction) then relaxed it for up to 12 steps, towards 0.12 eV/Å. Atoms tagged 0 stayed where the potentials put them, and those tagged 2 moved as one body. A threshold shift is the vacuum step of a blank, which is the same stack with a layer of HfO₂, less this stack's. The learned potential is poor for open 4f shells, so it melted Y in place of Gd, and only the DFT relaxation tells the two apart. There Gd is trivalent, with its 4f electrons held in the core, so their levels are left out of the gap. Our DFT code has no PAW file of Eu, Gd or Yb with 4f in the core, so VASP calculated these cells. The undoped ones are our DFT code's.", "check_against_measurements": "This method missed its check: for six elements, differences between mean shifts were 0.32 V off, where 0.25 was allowed and predicting no change gives 0.44. That supports a large change's direction, and not its size. The other quantities are unchecked. Measured with Gd alone, in other stacks: about −0.35 V from a cap of unknown dose, though +0.11 V without the gate's silicon overlayer (Caraveo-Frescas et al., Applied Physics Letters, 2012). No measured shift was compared for Ge.", "limits": "There is no silicon channel, gate metal or fixed charge, and the layer was put at the interface by hand. The potentials have no explicit long-range electrostatics. PET-MAD's energies favour large dipoles more than r²SCAN's do, so it probably exaggerates differences between layers. The slab's free faces can set its gap. The melt's height is fixed by an assumed volume for each oxide, which the added thickness mostly repeats.", "note": "This is one small glass. Its step scatters from glass to glass by 0.6 to 1.2 V, depending on the layer, so only the mean of many is a prediction. A state's shares are of its weight inside VASP's PAW spheres, and another division would give other shares.", "zero_of_the_shifts": "The blank only adds HfO₂ to HfO₂, which should shift nothing, yet its vacuum step lies 0.26 ± 0.05 V from that of the stack with no layer, for an unknown cause. So the zero of these shifts is unsure by about that much, and those from the blank were mostly more negative than the measured ones. This layer's mean shift is negative from the blank and positive from the stack with no layer, so the calculation doesn't show which way it moves a threshold.", "threshold_shift_of_all_cells_V": {"mean": -0.176, "standard_error": 0.08, "cells": 125, "mean_from_the_stack_with_no_layer": 0.092}, "r2SCAN": {"vacuum_step_hafnia_less_silica_eV": -2.508, "slab_gap_eV": 3.576, "highest_filled_state_shares": {"Si": 0.0, "O": 0.97, "Hf": 0.0, "Ge": 0.01, "Gd": 0.02}, "lowest_empty_state_shares": {"Si": 0.0, "O": 0.18, "Hf": 0.81, "Ge": 0.01, "Gd": 0.0}, "threshold_shift_V": 0.533, "largest_force_left_eV_per_angstrom": 0.196, "dopants": {"Gd": {"effective_coordination_number": 5.13, "oxygen_bond_angstrom": 2.271, "share_of_its_oxygens_on_Si": 0.5, "share_of_its_oxygens_on_Hf": 0.33}, "Ge": {"effective_coordination_number": 4.19, "oxygen_bond_angstrom": 1.768, "share_of_its_oxygens_on_Si": 0.33, "share_of_its_oxygens_on_Hf": 0.52}}, "Si_O_Si_bridges": 41, "oxygens_on_one_Si": 14, "O_O_bonds": 0}, "structure_from_the_learned_potentials": {"cell_angstrom": [10.5, 10.5, 29.0], "elements": "Si Si O O O Si O Si Si O O Si O O Si O O O O O O Si O O Si Si Si Si O O O Si O O O O Si O Si O O O O O Si O O O Si O O Si O Si O O Si O O O Si O Si O O O O O Si O Si O O O O Hf O Hf O Hf O O Hf O Hf Hf O O Hf O O O Hf O Hf O Hf O O O Hf O Hf O Hf Hf O Hf O O O O O O O O O O O O Hf O O O O Hf Hf O O Hf O O O Hf Hf Hf O Hf O O Hf O O O Ge O O Ge Ge O O O O Gd O O O O O Gd O O Ge Ge O Ge O", "tags": "01101100010001111011011010111101100111011111110010010011101000001100010021211111222212222112121221111122111221211121212122121212122221222111221111111111111111111111111", "positions_angstrom": [[5.265, 9.789, 6.168], [7.479, 5.82, 9.19], [2.748, 5.399, 11.607], [4.364, 3.748, 6.573], [8.556, 5.328, 10.308], [1.209, 5.6, 11.936], [2.082, 4.79, 7.223], [4.171, 7.804, 8.181], [0.012, 1.104, 6.895], [6.294, 9.311, 10.576], [4.382, 6.175, 7.901], [0.307, 8.926, 5.903], [2.952, 1.602, 7.378], [0.422, 10.396, 14.525], [9.962, 8.012, 11.259], [10.3, 3.162, 14.62], [8.837, 5.414, 14.172], [5.263, 8.869, 7.545], [9.104, 2.766, 10.388], [0.091, 9.341, 11.973], [6.665, 4.502, 8.694], [5.511, 7.884, 10.658], [1.774, 2.931, 9.1], [0.81, 10.486, 6.006], [1.113, 9.861, 13.121], [8.231, 9.89, 6.14], [3.091, 8.986, 14.995], [8.856, 7.029, 13.811], [4.855, 4.495, 12.846], [1.977, 0.585, 12.492], [0.596, 0.721, 8.393], [7.914, 2.467, 11.448], [0.998, 5.56, 13.543], [3.448, 6.298, 5.532], [4.139, 8.991, 5.242], [8.776, 7.398, 12.236], [3.145, 1.175, 11.528], [6.521, 3.02, 10.861], [2.056, 1.378, 8.711], [4.631, 0.662, 11.893], [9.399, 8.244, 9.752], [2.238, 8.765, 13.636], [6.466, 6.849, 9.86], [8.216, 3.154, 12.893], [9.744, 4.236, 10.17], [3.097, 2.765, 11.777], [1.498, 8.148, 5.112], [10.365, 4.466, 8.7], [8.868, 3.754, 14.239], [6.758, 9.815, 5.482], [2.825, 8.132, 7.323], [5.734, 3.527, 9.559], [8.307, 6.558, 7.993], [2.994, 7.885, 5.715], [4.14, 8.02, 9.759], [2.799, 0.724, 9.983], [3.852, 4.206, 11.65], [8.932, 0.849, 6.532], [0.688, 6.957, 11.243], [9.318, 9.075, 5.214], [3.603, 5.219, 6.793], [0.397, 2.699, 6.784], [4.455, 2.186, 7.179], [5.073, 0.924, 6.342], [4.452, 4.284, 10.137], [0.301, 4.398, 11.365], [5.297, 2.321, 8.578], [10.45, 8.149, 7.322], [1.056, 3.74, 7.893], [5.199, 7.494, 12.142], [9.045, 8.014, 8.151], [8.076, 9.159, 7.573], [1.941, 5.646, 23.828], [8.46, 9.79, 15.917], [8.936, 5.646, 23.825], [10.194, 9.01, 16.097], [1.971, 9.576, 20.041], [3.535, 5.569, 19.709], [4.262, 7.363, 18.801], [7.183, 1.523, 19.609], [8.93, 2.837, 23.884], [1.935, 0.396, 23.834], [0.188, 1.688, 23.462], [0.191, 0.434, 21.878], [0.039, 7.488, 20.018], [8.943, 9.525, 22.365], [8.941, 0.397, 23.836], [0.187, 3.16, 22.076], [3.688, 6.936, 23.46], [9.785, 5.974, 19.091], [6.237, 5.48, 15.778], [5.438, 8.086, 23.887], [7.297, 5.204, 19.67], [5.434, 0.396, 23.821], [0.157, 0.06, 19.258], [7.196, 0.429, 21.878], [1.939, 4.274, 22.357], [8.865, 4.055, 20.311], [3.15, 1.968, 17.296], [7.714, 5.288, 17.589], [9.889, 5.313, 17.259], [5.054, 9.644, 20.31], [8.934, 4.271, 22.358], [7.174, 5.682, 21.878], [2.558, 8.385, 18.322], [6.056, 8.622, 18.904], [10.068, 7.856, 14.439], [5.431, 4.276, 22.361], [1.941, 2.838, 23.885], [2.216, 8.508, 16.318], [1.938, 8.088, 23.886], [0.128, 3.513, 17.778], [5.763, 0.525, 16.298], [9.35, 1.567, 19.626], [7.193, 8.406, 22.075], [1.597, 1.585, 19.663], [5.434, 5.644, 23.839], [7.148, 7.155, 19.53], [3.676, 0.427, 21.873], [0.309, 0.315, 17.26], [5.439, 9.517, 22.357], [5.431, 2.836, 23.885], [3.829, 10.071, 18.067], [3.69, 8.402, 22.068], [7.117, 10.347, 18.733], [3.683, 1.687, 23.454], [3.619, 0.726, 19.855], [3.686, 3.15, 22.06], [1.936, 6.921, 19.668], [7.188, 6.935, 23.462], [0.191, 8.406, 22.065], [0.193, 5.683, 21.873], [7.181, 3.156, 22.066], [0.259, 3.166, 19.703], [0.191, 6.94, 23.456], [1.94, 9.524, 22.359], [3.693, 5.679, 21.876], [6.605, 9.53, 15.268], [6.382, 8.113, 16.932], [6.618, 10.047, 13.45], [7.184, 1.69, 23.456], [8.944, 8.086, 23.888], [1.933, 4.29, 20.252], [5.416, 4.752, 20.177], [6.741, 3.879, 16.666], [3.382, 6.276, 15.004], [0.97, 5.92, 16.354], [4.108, 0.626, 16.622], [6.246, 10.486, 11.834], [5.184, 1.824, 19.841], [5.205, 3.168, 16.126], [7.383, 7.463, 14.556], [0.41, 8.487, 18.251], [5.173, 6.33, 13.866], [8.025, 3.364, 15.611], [3.535, 4.759, 17.925], [9.031, 7.168, 16.676], [7.706, 0.887, 11.512], [3.046, 0.189, 15.3], [0.956, 1.756, 15.702], [7.018, 3.107, 18.31], [9.396, 9.211, 20.218], [1.926, 5.428, 14.986], [3.634, 3.598, 16.698], [2.393, 3.702, 15.445], [7.336, 6.763, 16.351], [4.65, 8.634, 14.959]]}, "structure_after_r2SCAN": {"cell_angstrom": [10.5, 10.5, 29.0], "elements": "Si Si O O O Si O Si Si O O Si O O Si O O O O O O Si O O Si Si Si Si O O O Si O O O O Si O Si O O O O O Si O O O Si O O Si O Si O O Si O O O Si O Si O O O O O Si O Si O O O O Hf O Hf O Hf O O Hf O Hf Hf O O Hf O O O Hf O Hf O Hf O O O Hf O Hf O Hf Hf O Hf O O O O O O O O O O O O Hf O O O O Hf Hf O O Hf O O O Hf Hf Hf O Hf O O Hf O O O Ge O O Ge Ge O O O O Gd O O O O O Gd O O Ge Ge O Ge O", "tags": "01101100010001111011011010111101100111011111110010010011101000001100010021211111222212222112121221111122111221211121212122121212122221222111221111111111111111111111111", "positions_angstrom": [[5.265, 9.789, 6.168], [7.469, 5.828, 9.185], [2.696, 5.391, 11.624], [4.364, 3.748, 6.573], [8.542, 5.32, 10.304], [1.145, 5.594, 11.919], [2.082, 4.79, 7.223], [4.171, 7.804, 8.181], [0.012, 1.104, 6.895], [6.253, 9.319, 10.605], [4.382, 6.175, 7.901], [0.307, 8.926, 5.903], [2.952, 1.602, 7.378], [0.259, 10.337, 14.544], [9.868, 8.014, 11.257], [10.214, 3.293, 14.732], [8.678, 5.406, 14.045], [5.263, 8.869, 7.545], [9.063, 2.751, 10.422], [-0.03, 9.339, 11.989], [6.665, 4.502, 8.694], [5.486, 7.884, 10.657], [1.776, 2.931, 9.102], [0.81, 10.486, 6.006], [0.988, 9.842, 13.141], [8.231, 9.89, 6.14], [2.902, 8.888, 15.017], [8.682, 7.031, 13.762], [4.777, 4.409, 12.83], [1.893, 0.542, 12.514], [0.596, 0.721, 8.393], [7.853, 2.435, 11.451], [0.886, 5.55, 13.514], [3.448, 6.298, 5.532], [4.139, 8.991, 5.242], [8.637, 7.43, 12.198], [3.065, 1.139, 11.548], [6.485, 3.032, 10.866], [2.056, 1.378, 8.711], [4.549, 0.64, 11.96], [9.354, 8.258, 9.748], [2.076, 8.701, 13.64], [6.457, 6.848, 9.878], [8.134, 3.06, 12.943], [9.716, 4.214, 10.154], [2.997, 2.735, 11.759], [1.498, 8.148, 5.112], [10.365, 4.466, 8.7], [8.786, 3.78, 14.206], [6.758, 9.815, 5.482], [2.825, 8.132, 7.323], [5.711, 3.537, 9.551], [8.307, 6.558, 7.993], [2.994, 7.885, 5.715], [4.121, 8.015, 9.759], [2.768, 0.702, 9.994], [3.77, 4.16, 11.624], [8.932, 0.849, 6.532], [0.59, 6.95, 11.258], [9.318, 9.075, 5.214], [3.603, 5.219, 6.793], [0.397, 2.699, 6.784], [4.455, 2.186, 7.179], [5.073, 0.924, 6.342], [4.406, 4.264, 10.128], [0.272, 4.37, 11.347], [5.297, 2.321, 8.578], [10.45, 8.149, 7.322], [1.056, 3.74, 7.893], [5.138, 7.517, 12.143], [9.045, 8.014, 8.151], [8.076, 9.159, 7.573], [1.616, 5.429, 23.719], [8.28, 9.613, 16.004], [8.612, 5.428, 23.716], [10.027, 8.865, 16.116], [1.728, 9.488, 19.978], [3.216, 5.432, 19.641], [3.996, 7.218, 18.789], [6.909, 1.33, 19.567], [8.605, 2.619, 23.775], [1.61, 0.178, 23.725], [-0.137, 1.47, 23.353], [-0.134, 0.216, 21.77], [-0.318, 7.147, 19.808], [8.618, 9.308, 22.256], [8.616, 0.18, 23.727], [-0.138, 2.943, 21.967], [3.364, 6.718, 23.351], [9.897, 5.457, 18.818], [6.096, 5.379, 15.697], [5.113, 7.868, 23.778], [6.939, 4.974, 19.611], [5.109, 0.178, 23.712], [-0.136, -0.08, 19.286], [6.871, 0.211, 21.769], [1.614, 4.056, 22.248], [8.545, 3.932, 20.225], [3.005, 1.885, 17.292], [7.44, 5.2, 17.616], [9.639, 4.903, 16.921], [4.778, 9.433, 20.24], [8.609, 4.054, 22.25], [6.85, 5.465, 21.769], [2.301, 8.265, 18.335], [5.85, 8.4, 18.919], [9.908, 7.799, 14.428], [5.106, 4.058, 22.252], [1.616, 2.62, 23.776], [2.004, 8.393, 16.319], [1.614, 7.87, 23.777], [-0.078, 3.141, 17.579], [5.599, 0.416, 16.338], [9.059, 1.446, 19.576], [6.868, 8.189, 21.966], [1.283, 1.49, 19.633], [5.109, 5.426, 23.73], [7.015, 6.946, 19.499], [3.352, 0.209, 21.764], [0.117, 0.125, 17.305], [5.114, 9.3, 22.248], [5.106, 2.618, 23.776], [3.546, 9.951, 18.044], [3.365, 8.185, 21.959], [6.854, 10.146, 18.74], [3.358, 1.469, 23.345], [3.28, 0.618, 19.784], [3.361, 2.933, 21.951], [1.648, 6.826, 19.713], [6.863, 6.718, 23.353], [-0.134, 8.189, 21.956], [-0.132, 5.466, 21.764], [6.856, 2.938, 21.957], [-0.055, 3.117, 19.541], [-0.134, 6.722, 23.347], [1.615, 9.306, 22.25], [3.368, 5.462, 21.768], [6.436, 9.426, 15.296], [6.194, 7.975, 16.952], [6.524, 10.039, 13.514], [6.859, 1.472, 23.347], [8.619, 7.868, 23.779], [1.647, 4.135, 20.154], [5.06, 4.567, 20.112], [6.552, 3.816, 16.656], [3.219, 6.209, 15.033], [0.767, 5.691, 16.309], [3.937, 0.508, 16.635], [6.166, 10.468, 11.883], [4.918, 1.622, 19.808], [5.074, 3.057, 16.053], [7.222, 7.421, 14.546], [0.169, 8.259, 18.202], [5.007, 6.278, 13.825], [8.038, 3.528, 15.716], [3.329, 4.663, 17.849], [8.897, 6.914, 16.628], [7.629, 0.865, 11.557], [2.855, 0.085, 15.328], [0.798, 1.665, 15.783], [6.759, 2.98, 18.29], [9.118, 8.982, 20.123], [1.788, 5.314, 14.954], [3.499, 3.494, 16.633], [2.298, 3.58, 15.351], [7.174, 6.657, 16.337], [4.477, 8.58, 14.987]]}, "run_times": ["melt and quench of 2 cells with the learned potential PET-MAD, 64 runs (167 atoms): 2,115 to 6,260 s each on 4 vCPUs (AMD EPYC, Intel Xeon).", "r²SCAN relaxation in VASP, 127 runs (167 atoms): 898 to 16,058 s each on 16 vCPUs (AMD EPYC, Intel Xeon).", "HSE06 single point in VASP, 4 runs (167 atoms): 1,691 to 2,529 s each on 16 vCPUs (AMD EPYC).", "r²SCAN relaxation in VASP, with no result as it passed its time limit: 24,004 s on 16 vCPUs (AMD EPYC)."]}